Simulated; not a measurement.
{"formula": "Lu2SiO5", "space_group": "C2/c", "property": "self-trapping of a carrier as a small polaron", "of": {"carrier": "electron"}, "method": {"name": "r²SCAN supercell at one k-point, searched from several distortions in PBEsol, with the carrier's self-interaction avoided by taking its energy from an orbital of the distorted, neutral cell and its forces from a run with a twentieth of it, and corrected for the cell's size", "program": "VASP 6.6.1, with our DFT code for the permittivities, and pydefect 0.10.1 for the correction", "known_error": "In 34 cases in oxides and halides, of which only three were free holes, it agreed with measurement on whether a carrier traps itself."}, "notes": ["A starting distortion around a single atom was calculated for Lu, and for no other element.", "The remaining notes are on the crystal's structure and ground state.", "The gap in r²SCAN is typically 20 to 30% too narrow, by our tests."], "structure": {"cell": {"a": 14.256, "b": 6.641, "c": 10.225, "beta": 122.16}, "sites": [["Lu", "8f", 0.0371, 0.2438, 0.4675], ["Lu", "8f", 0.1408, 0.1225, 0.8371], ["Si", "8f", 0.1823, 0.4076, 0.3067], ["O", "8f", 0.0177, 0.0969, 0.8976], ["O", "8f", 0.0889, 0.4918, 0.1367], ["O", "8f", 0.1203, 0.2108, 0.325], ["O", "8f", 0.2018, 0.1502, 0.6769], ["O", "8f", 0.202, 0.4281, 0.9367]], "relaxed_in": "r²SCAN", "starting_structure": "a measured one from the Crystallography Open Database"}, "values": {"trapping_energy_eV": 0.0}, "ground_state": {"method": "r²SCAN", "program": "our DFT code", "energy_above_hull_meV_per_atom": 0, "magnetic_order": "none"}, "notes_on_the_results": {"notes": ["The supercell has 96 atoms, and its images lie 10.2 Å apart. In that cell, at one mean-value k-point, away from Γ, VASP relaxed three starting distortions with PBEsol, and then with r²SCAN the two lowest that stayed localised. In r²SCAN, at that k-point, the undistorted cell's lowest empty orbital is 56% on Lu and 44% on O, counting only what lies within spheres about the atoms, which would miss much of it if it is s-like. The electron's level is the energy of the lowest empty orbital of the distorted, neutral cell.", "A localised electron is only metastable, and costs 0.03 eV more than a free one at the conduction-band bottom. So the trapping energy is given as 0, though that cost is within this method's error. Its level lies 1.05 eV below that edge, and the distortion costs 1.08 eV.", "20% of its orbital is on one Lu, with 26% in all on two more Lu, up to 4.9 Å away. The first Lu's 7 bonds to O, of 2.16 to 3.09 Å, change by between −0.01 and +0.09 Å.", "These energies already include pydefect's correction for the cell's small size, mostly for the ions' polarisation beyond it. It lowers the electron's energy by 0.36 eV and deepens its level by 0.69 eV, but those parts depend on the supercell, and only the totals belong to the crystal. The correction uses a high-frequency permittivity of 3.3 to 3.4 by axis, and a static permittivity of 9.4 to 12.2 by axis.", "The remaining notes are on the crystal's structure and ground state.", "An estimate puts this formula's other structure higher. It rests on a stored DFT result in our DFT code's r²SCAN."]}, "run_times": {"this_property": ["Our DFT code, r²SCAN single point (32 atoms, 30 k-points): 24 s on 4 vCPUs (AMD EPYC).", "Our DFT code, r²SCAN DFPT Γ-point phonons, permittivity and Born charges with their ground state (32 atoms, 30 k-points, further k-points of its own for the field's response): 1.9 min on 16 vCPUs (AMD EPYC).", "pydefect, finite-size charge corrections, 5 runs: 6 to 10 s each on 4 vCPUs (AMD EPYC), summing to 36 s."]}}